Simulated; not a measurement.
{"what": "Modifying a surface, as before an etch: added S, on bare InP(110)", "coverage": "1 S atom in the cell, which is 0.7 per nm², or 1/6 for each (1×1) cell of the unreconstructed face", "series": "The coverage changes, through 1, 3, 6, 12, 18 and 24 in the cell.", "method": "Plane-wave PAW DFT in our DFT code, with a smooth cutoff centred on 570 eV, a Γ-centred 3×3 mesh, a dipole correction, and Gaussian smearing of 0.02 eV, extrapolated to zero. Slabs and gases were relaxed in r²SCAN+rVV10. RPBE, rev-vdW-DF2 and HSE06 are single points on the r²SCAN+rVV10 structures and lattice, and of those only rev-vdW-DF2 has dispersion. The cell keeps the untreated lattice, so a modified layer can be strained. Energies have no zero-point, thermal or spin–orbit terms, and none is a barrier. Each slab's energy had a search for lower electronic states, spin-polarised ones included (a lighter one in HSE06). Each gas is the lowest of a few shapes, in each functional's own lowest spin, which needn't be the measured ground state.", "starting_surface": "In₃₀P₃₀, over 147.0 Å². The slab was cut from the bulk crystal, with 5 atomic layers and a bare, relaxed back. The lowest 2 are held.", "search": "Basin hopping with short anneals, on the learned potentials PET-MAD-XS and PET-MAD-S (1.6), which have no spin, tried 4,230 structures, with the added atoms on the surface, in its bonds and beneath it. The lowest structures with other added elements were also tried here, first on a learned potential. The surface's own atoms could move, but none was added or lost. A structure didn't count if a molecule had come off, if two like added atoms had bonded, if one lay among the held atoms, or if it stood over 6 Å above the starting top. DFT calculated 9 of them and relaxed 7, with PET-MAD-S choosing the optimiser's steps. The lowest in this cell needn't be the real surface's form, nor one that it can reach.", "known_errors": "This kind's check against measurements passed for structures, and missed for energies and levels. In r²SCAN+rVV10, 25 bond lengths of adatoms on metals, Si and Ge were off by a mean 1.3% (0.03 Å), and the commonest site was right in all 30 layers, though for I on Ni(100) the lowest structure was a rebuilt one, and not the measured overlayer. It overbound H, O, Cl and I on metals by a mean 12% of the bond to the free atom (0.41 eV in 14 cases, against a mark of 8%), and by 28% in the four with a halogen. On those 14, rev-vdW-DF2 erred by 12% and RPBE by 5%. They take the lowest calculated coverage, which can be below the measured one. In r²SCAN+rVV10, eight changes of a work function, ionisation energy or electron affinity were off by a mean 38% (0.51 eV, against a mark of 25%), and 11 of 12 measured signs were right. The largest error was 87% (2.6 eV), for O on diamond, where the search found a rebuilt layer that the real surface needn't have. No binding energy was checked on a semiconductor. Against nine measured enthalpies of reactions among main-group gases, the bare electronic energies were off by a mean 2% (0.16 eV) in r²SCAN+rVV10, 8% in RPBE, 5% in rev-vdW-DF2 and 2% in HSE06. Against four of tungsten's fluorides, which also lack spin–orbit coupling, r²SCAN+rVV10 overbound by a mean 7% (0.9 eV). Removal energies haven't been checked against measurements, and aren't etch rates. They can jump by several eV between coverages, with how well the hole heals. Of about 1,600 whose remaining atoms another calculation also reached, a fifth were over 10% lower with the rest in its lowest known form. RPBE's removal energies can be far below the others'. In one test each on Si, TiN and HfO₂, relaxing the slabs in RPBE at its own volume raised them by 1, 5 and 19% (up to 0.65 eV), which closed under a fifth of that difference. A second search, twice as hard and from another seed, ended over 0.05 eV a cell above or below the first in 3 of 78 plain overlayers, and in 33 of 76 rebuilt layers. Those 33 differed by a median 3% of the mean reaction energy (0.04 eV), and four by over 10%. On the same structures and one k-point, VASP differed from our DFT code by a mean 0.7% in both 173 reaction energies (0.01 eV) and 100 removal energies (0.03 eV).", "lowest_structure_in_r²SCAN+rVV10": "The added atoms lie on the surface, and break none of its back bonds.", "reaction_energies_eV (negative is downhill)": [{"reaction": "1/2 S₂(g) → S(surface)", "mean_from_the_starting_surface": {"r²SCAN+rVV10": -0.83, "RPBE": -0.53, "rev-vdW-DF2": -0.89, "HSE06": -0.6}, "methods_on_its_sign": "they agree"}, {"reaction": "S(g) → S(surface)", "mean_from_the_starting_surface": {"r²SCAN+rVV10": -3.26, "RPBE": -2.87, "rev-vdW-DF2": -3.35, "HSE06": -2.93}, "methods_on_its_sign": "they agree"}, {"reaction": "H₂S(g) → S(surface) + H₂(g)", "mean_from_the_starting_surface": {"r²SCAN+rVV10": -0.02, "RPBE": 0.24, "rev-vdW-DF2": -0.12, "HSE06": 0.34}, "methods_on_its_sign": "they disagree"}], "taking_off_an_atom": {"about": "The energy to take one atom of the surface into the gas, alone or with ligands from within 5 Å. PET-MAD-S ranked up to 12 unlike atoms that have enough within that reach, mostly with only their own and the nearest others, and DFT relaxed what the easiest of those left behind. That had no further search, so each value is an upper bound on its reaction's energy in this cell. A lone atom was taken from a modified site. Bonds and moves are net changes, since a like atom can drop into the hole. Only these products were tried.", "from_the_starting_surface": [{"leaves_as": "In(g)", "its_unpaired_electrons_in_r²SCAN+rVV10": 1, "energy_eV": {"r²SCAN+rVV10": 5.54, "RPBE": 4.17, "rev-vdW-DF2": 4.62, "HSE06": 5.3}, "methods_on_the_sign": "they agree", "bonds_cut": {"In–P": 3}, "net_bonds_gained_by_the_rest": {"P–P": 2, "In–P": -2}, "atoms_tried": 2, "largest_move_of_the_rest_Å": 1.55, "with_the_rest_in_its_lowest_known_form": {"about": "Another calculation reached a lower structure of the remaining atoms, by taking InO off the surface with added O (1 in the cell). Getting there from this one may take several hops, which weren't calculated.", "energy_eV": {"r²SCAN+rVV10": 5.02, "RPBE": 3.9, "rev-vdW-DF2": 4.41, "HSE06": 4.75}}}]}, "the_modified_layer": {"about": "All in r²SCAN+rVV10, as means over each group. For the surface's own atoms, two numbers are the values before and after the modification. Bonds are judged by distance. A back bond joins two of the starting surface's atoms, other than H and terminal groups, and counts as broken once it's 25% longer or another atom has gone into it. ICOHP (more negative for a stronger covalent bond, and not a bond energy) and the bond order ICOBI come from our DFT code's own, still provisional projection, and compare only between bonds of the same elements. Bader's charges are left out where their basins are in doubt. Löwdin's depend on the projection, and show only trends.", "added_atoms": [{"atoms": "1 S, bonded to 1 P", "height_over_those_Å": 1.11, "Bader_charge_e": -0.77, "Löwdin_charge_e": -0.36, "S–P": {"length_Å": 2.067, "ICOHP_eV": -7.31, "ICOBI": 1.07}}], "lowest_and_highest_added_atom_over_the_starting_top_Å": [0.86, 0.86], "mean_distance_to_the_nearest_like_added_atom_Å": {"S": 11.77}, "the_surface's_atoms": [{"atoms": "1 P, bonded to 1 S of the added atoms", "rise_Å": -0.25, "Bader_charge_e": [-0.82, -0.31], "change_of_Löwdin_charge_e": 0.41, "back_bonds_an_atom": {"before": 3.0, "kept": 3.0}, "kept_back_bonds": {"to": "In", "length_Å": [2.528, 2.58], "ICOHP_eV": [-4.8, -4.13], "ICOBI": [0.915, 0.74]}}], "broken_back_bonds_in_the_cell": 0}, "levels_eV": {"about": "The edges are the highest filled and lowest empty levels on the mesh, from the vacuum over the top face. The whole slab's are often states of its untreated back, so the upper half's take only levels with a third or more of their weight above about the starting slab's middle, and can jump by 1 eV or more as a level crosses that share. They are a thin slab's, which may be surface states, and aren't the bulk's ionisation energy or electron affinity.", "edges": {"r²SCAN+rVV10": {"before": {"whole_slab": [-5.41, -4.01], "upper_half": [-5.41, -4.01]}, "after": {"whole_slab": [-5.56, -4.19], "upper_half": [-5.56, -4.19]}}, "HSE06": {"before": {"whole_slab": [-5.6, -3.83], "upper_half": [-5.6, -3.83]}, "after": {"whole_slab": [-5.76, -4.02], "upper_half": [-5.76, -4.02]}}}, "rise_of_the_vacuum_level_over_the_held_atoms'_potential": {"r²SCAN+rVV10": 0.17, "RPBE": 0.16, "rev-vdW-DF2": 0.17, "HSE06": 0.18}}, "other_structures": {"others_that_r²SCAN+rVV10_relaxed_to_within_0.01_to_0.2_eV_a_cell": 2, "some_with_other_sites_or_bonds (which needn't be the next lowest)": [{"r²SCAN+rVV10_energy_above_this_one_eV_a_cell": 0.08, "added_atoms": "1 S bonded to 1 In and 1 P, with at least one of those over 0.6 Å above it. Broken bonds of the surface's own: 1."}]}, "structure": {"about": "Relaxed in r²SCAN+rVV10, in Cartesian Å, and without its 36 deepest atoms.", "cell": [[12.486, 0.0, 0.0], [0.0, 11.772, 0.0], [0.0, 0.0, 28.0]], "added": ["S 6.56 9.44 11.64"], "others": ["P 10.21 1.39 10.83", "P 6.21 1.59 10.82", "P 2.05 1.57 10.81", "P 2.05 7.67 10.81", "P 10.52 7.66 10.80", "P 6.39 7.71 10.52", "In 8.07 11.73 10.32", "In 4.16 0.31 10.20", "In 4.13 6.46 10.19", "In 12.41 0.37 10.19", "In 8.53 6.35 10.16", "In 0.05 6.31 10.12", "In 10.33 2.81 8.69", "In 2.10 2.93 8.64", "In 6.24 2.90 8.64", "P 4.19 4.48 8.59", "P 8.32 4.42 8.55", "P 12.44 4.35 8.55", "In 2.08 8.84 8.50", "In 10.43 8.82 8.49", "P 0.01 10.31 8.45", "P 4.16 10.29 8.41", "P 8.34 10.26 8.30", "In 6.25 8.87 8.23"]}, "run_times": ["r²SCAN+rVV10 relaxation of the starting surface in our DFT code, with other functionals' single points (60 atoms): 1,436 s on 16 vCPUs (AMD EPYC 9755).", "r²SCAN+rVV10 relaxations of a gas in our DFT code, with other functionals' single points, 5 runs (1 to 3 atoms): 29 to 690 s each on 8 vCPUs (AMD EPYC).", "relaxations with the treatment undone, on the learned potential PET-MAD-S (1.6): 14 s on 16 vCPUs (Intel Xeon 6975P-C).", "r²SCAN+rVV10 relaxations of the surfaces that products leave behind, in our DFT code, with other functionals' single points (59 atoms): 3,367 s on 16 vCPUs (AMD EPYC).", "HSE06 single points in our DFT code, from r²SCAN+rVV10's states (59 atoms): 3,872 s on 32 vCPUs (AMD EPYC 9755).", "basin hopping on the learned potentials PET-MAD-XS and PET-MAD-S (1.6), 2 runs (61 atoms): 489 to 575 s each on 16 vCPUs (AMD EPYC).", "r²SCAN+rVV10 relaxations of a coverage's candidates in our DFT code, with other functionals' single points, 2 runs (61 atoms): 683 to 3,585 s each on 16 vCPUs (AMD EPYC, AMD EPYC 9755).", "relaxations with a learned potential, and not DFT (61 atoms): 1 s on one shared H100.", "a look for atoms to remove, on the learned potential PET-MAD-S (1.6): 1 s on 16 vCPUs (Intel Xeon 6975P-C).", "HSE06 single points in our DFT code, from r²SCAN+rVV10's states (61 atoms): 49 s on one H100."]}